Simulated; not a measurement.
{"formula": "HgCd3Te4", "space_group": "P-43m", "property": "lattice thermal conductivity", "of": {"temperature_K": 600}, "method": {"name": "the phonons' Boltzmann equation with three-phonon, four-phonon and isotope scattering, and wave-like tunnelling between branches, on forces from r²SCAN+rVV10", "program": "The DFT code, phono3py 4.13 and FourPhonon 1.3, with our own scripts for the force constants", "known_error": "In our tests near 300 K, some in PBEsol, crystals that were too anharmonic for this method or had imaginary modes came out at 0.3 to 4 times the measured value."}, "notes": ["The conductivity is the ordered model's. Scattering by disorder is left out, so the disordered alloy's may be several times lower, above all where it mixes unlike masses.", "Wavevectors q are in the reciprocal axes of the conventional cell.", "The values leave out spin–orbit coupling.", "The remaining notes are on the crystal's structure and ground state.", "The ground state's two gaps alone don't show whether spin–orbit coupling has inverted the bands.", "Without spin–orbit coupling, a narrow gap in r²SCAN+rVV10 of a compound of Sb, Te, Hg or Tl can be too wide as well as too narrow.", "With spin–orbit coupling a gap in r²SCAN+rVV10 is usually too narrow, unless the bands are inverted, so it needn't be nearer the real one than the gap without."], "caution": "Some of these results are doubtful; see the notes after them.", "values": {"conductivity_W_per_m_K": null}, "structure": {"cell": {"a": 6.519}, "sites": [["Hg", "1a", 0, 0, 0], ["Cd", "3c", 0, 0.5, 0.5], ["Te", "4e", 0.2506, 0.2506, 0.2506]], "relaxed_in": "r²SCAN+rVV10", "starting_structure": "an ordered model of a disordered alloy, made by putting other elements into a structure from the Materials Project or the Crystallography Open Database and relaxing it with the learned potential PET-OMat"}, "ground_state": {"method": "r²SCAN+rVV10", "program": "dft", "energy_above_hull_meV_per_atom": 4, "magnetic_order": "none"}, "notes_on_the_results": {"notes": ["The conductivity isn't settled, since in displacements as large as thermal motion's at 600 K the cubic forces are 35.4% of the harmonic ones, and we trust force constants of the lattice at rest only up to 30%. The fitted force constants give no imaginary phonon.", "Its phonons' widths are on average 11.0% of their frequencies, where we trust this perturbation theory only up to 8%. Without four-phonon scattering, whose calculated rates are unsure once they are so high, the mean width would be 5.6%. The solution itself came to 0.54 W/(m K), as a mean over directions. That and the figures below may be far off, and count as no values. In our tests, crystals that were too anharmonic mostly came out at 0.4 to 0.9 times their measured conductivities, but CuI at 4 times. The force constants were fitted to the forces in 78 randomly displaced supercells, with Born charges found by perturbation theory with r²SCAN.", "The heat capacity is 1.19 MJ/(m³ K). In displacements as large as classical thermal motion's, the cubic forces are 35% of the harmonic ones. The strongest bonds set that figure, which says little of a loosely held atom. Over all the modes, most of which carry little heat, the phonons' widths are on average 11.0% of their frequencies, and would be 5.6% without four-phonon scattering. Four-phonon collisions make 49% of the scattering of those that carry the heat.", "Half of the heat is carried by phonons below 29 cm⁻¹, and nine tenths below 80, in a spectrum that reaches 161 and whose widest gap runs from 112 to 122. Half is carried by free paths of over 4.8 nm, in modes that hold 1.7% of the heat capacity. Half is carried by phonons that are faster than 1.5 km/s, and half by those that live longer than 2.9 ps. These medians follow whichever modes still carry the heat, so more scattering can raise them.", "By frequency, in steps of 10 cm⁻¹ from zero, the shares of the heat are 20, 22, 9, 14, 8, 6, 6, 6 and 6%, with 4% above 90. By branch, counted from the lowest at each wavevector, the first 6 carry 24, 20, 4, 1, 3 and 7%, and the other 18 together 41%.", "These are the 8 modes with the largest shares of the heat on this mesh of 1,331 wavevectors, each with its number of equivalent wavevectors, its frequency, speed and lifetime, and their joint share: branch 2 at q = (1/11, 0, 0), ×6, 8 cm⁻¹, 1.6 km/s, 90 ps, 6.7%; branch 1 at q = (1/11, 0, 0), ×6, 8 cm⁻¹, 1.6 km/s, 90 ps, 6.7%; branch 2 at q = (1/11, 1/11, 0), ×12, 12 cm⁻¹, 1.7 km/s, 31 ps, 4.5%; branch 1 at q = (2/11, 1/11, 0), ×24, 13 cm⁻¹, 1.5 km/s, 24 ps, 4.2%; branch 1 at q = (1/11, 1/11, 0), ×12, 7 cm⁻¹, 1.0 km/s, 73 ps, 4.1%; branch 3 at q = (1/11, 0, 0), ×6, 13 cm⁻¹, 2.8 km/s, 8.1 ps, 2.0%; branch 1 at q = (2/11, 1/11, 1/11), ×24, 14 cm⁻¹, 1.3 km/s, 12 ps, 1.6%; branch 2 at q = (2/11, 1/11, 1/11), ×24, 15 cm⁻¹, 1.1 km/s, 17 ps, 1.6%. The modes nearest Γ also stand for the longer waves that the mesh misses, so their shares, and those of the lowest frequencies, depend on the mesh. The four-phonon rates are sampled at random, so the lifetime and share of a mode that is scattered mostly that way can be far off.", "It would be 134% higher without four-phonon scattering, the same with one isotope of each element, and 1% lower by relaxation times, which treat every collision as resisting the flow. The rise without four-phonon scattering is more than those collisions' share suggests, partly since it rests on modes with little other scattering, which are sampled coarsely. Tunnelling between modes gives 24% of it, or 0.13 W/(m K), which is left out of the shares of the heat above. Tunnelling isn't calculated again for any figure in grains, with one isotope or without four-phonon scattering. Our own correction for the longest sound waves, which phono3py's mesh samples poorly, gives 8% of the conductivity. In grains of 100 nm, whose walls scatter every phonon, it is 0.46 W/(m K), or 85% as much.", "At 600 K its phonons are strongly damped. Heat then also shifts their frequencies, which is left out, and can change the value by a third or more.", "A separate calculation of its harmonic spectrum, by frozen waves, found no imaginary mode at its own wavevectors."]}, "run_times": {"this_property": ["Drawing of randomly displaced supercells: 1 s on 4 vCPUs (AMD EPYC).", "r²SCAN+rVV10 single point, 58 runs: from 9 s (40 atoms, 4 k-points) to 51 s (40 atoms, 6 k-points) on 16 vCPUs, summing to 17 min.", "r²SCAN+rVV10 single point, 24 runs: from 16 s (24 atoms, 2×2×2 k-mesh) to 40 s (24 atoms, 9 k-points) on 4 vCPUs, summing to 9.7 min.", "r²SCAN DFPT permittivity and Born charges with their ground state (8 atoms, 128 k-points, 128-point k-mesh for the density and further k-points of its own for the field's response): 41 s on 16 vCPUs (AMD EPYC).", "phono3py and FourPhonon, phonon Boltzmann transport with three-phonon scattering and randomly sampled four-phonon processes, after a fit of force constants to given forces (8 atoms, 1,331 three-phonon q-points): 69 s on 16 vCPUs (Intel Xeon).", "Together these used 5.6 vCPU-hours."]}}